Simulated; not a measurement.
{"formula": "TaTeO5", "space_group": "P1", "property": "surface energy and band edges", "of": {"face": "(1 0 0)", "terminations": ["O, with half a plane of O at 0.52 Å and O at 1.40 Å beneath it as cut", "half a plane of O, with O at 0.61 Å beneath it as cut"]}, "method": {"name": "r²SCAN on a slab", "program": "dft"}, "notes": ["The cut isn't flat, but goes round some atoms.", "The cut breaks 5.3 Ta–O (1.94 to 2.45 Å) and 5.3 Te–O (1.94 to 2.23 Å) bonds per nm², for the two new faces together.", "The slab's two sides differ, so its energy and stress are their means, and any pair of numbers is in the order of the terminations.", "The slab is bare and stoichiometric. A learned potential (PET-OMat) chose its cut.", "The values leave out spin–orbit coupling.", "The remaining notes are on the crystal's structure and ground state.", "The gap in r²SCAN is typically 20 to 30% too narrow, by our tests."], "caution": "Some of these results are doubtful; see the notes after them.", "structure": {"cell": {"a": 4.83, "b": 5.51, "c": 7.335, "alpha": 69.7, "beta": 73.77, "gamma": 76.38}, "sites": [["Ta", "1a", 0, 0, 0], ["Ta", "1a", 0.0314, 1.002, 0.5026], ["Te", "1a", 0.4866, 0.5218, 0.7205], ["Te", "1a", 0.5301, 0.506, 0.2197], ["O", "1a", 0.1669, 0.6626, 0.1496], ["O", "1a", 0.1944, 0.8272, 0.7694], ["O", "1a", 0.206, 0.2958, 0.8259], ["O", "1a", 0.3372, 0.2081, 0.3904], ["O", "1a", 0.3469, 0.6736, 0.4727], ["O", "1a", 0.6279, 0.3913, 0.9635], ["O", "1a", 0.6537, 0.8955, 0.0303], ["O", "1a", 0.7609, 0.7517, 0.6135], ["O", "1a", 0.7664, 0.2618, 0.6134], ["O", "1a", 0.9585, 0.0853, 0.2426]], "relaxed_in": "r²SCAN", "starting_structure": "a calculated one from the Alexandria database", "slab": {"atoms": 140, "thickness_A": 22.9, "surface_cell": {"a": 5.51, "b": 13.77, "gamma": 91.8}}}, "values": {"mean_surface_energy_J_per_m2": null, "ionisation_energy_eV": null, "electron_affinity_eV": null}, "ground_state": {"method": "r²SCAN", "program": "dft", "energy_above_hull_meV_per_atom": 64, "magnetic_order": "none"}, "notes_on_the_results": {"notes": ["As cut, the slab has an electric field inside, from a polar cut or from charge that passes between its sides, and it wasn't relaxed. Another termination of this face needn't have one. Such a field tilts a slab's levels, and makes its energy depend on its thickness. So its figures are unreliable, and none is given as a value."], "on_the_method": {"known_error": "None applies, since it gives no value."}}, "run_times": {"this_property": ["The learned potential PET-OMat, first guess at the structure, which DFT may not use (14 atoms): 18 s on 4 vCPUs (AMD EPYC).", "The learned potential PET-OMat, screening and relaxations of candidate slabs, 6 runs (at most 128 atoms): from 2.5 min (1 face) to 11 min (14 faces) on 16 vCPUs, summing to 30 min.", "r²SCAN single point, 29 runs: from 9 s (14 atoms, 220 k-points) to 7.8 min (70 atoms, 96 k-points, cell with vacuum) on 16 vCPUs, summing to 74 min.", "r²SCAN single point, 5 runs (14 atoms): from 20 s (81 k-points) to 28 s (80 k-points) on 4 vCPUs (Intel Xeon), summing to 2.0 min.", "r²SCAN relaxation in a fixed cell, 5 runs (cell with vacuum): from 31 s (56 atoms, 6 k-points, 9 steps) to 11 min (84 atoms, 25 k-points, 13 steps) on 16 vCPUs, summing to 21 min.", "r²SCAN single point with band energies, 2 runs (84 atoms, bands at 20 k-points, cell with vacuum): 1.8 min (20 k-points) and 7.9 min (56 k-points) on 16 vCPUs.", "r²SCAN single point with band energies (14 atoms, 60 k-points, bands at 1 k-point): 23 s on 4 vCPUs (Intel Xeon).", "HSE06 single point with band energies (14 atoms, 60 k-points, bands at 5 k-points): 47 s on 16 vCPUs (Intel Xeon).", "HSE06 single point (56 atoms, 6 k-points, cell with vacuum): 66 s on 16 vCPUs (AMD EPYC).", "Together these used 37 vCPU-hours.", "These runs were for 7 cuts of its faces together."]}}